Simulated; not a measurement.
{"formula": "TlSr2MnO5", "space_group": "P4/mmm", "property": "electric field gradients and quadrupole couplings", "method": {"name": "r²SCAN+U (U = 1.7 eV on Mn)", "program": "dft", "known_error": "In our tests on 74 crystals, none a known magnet or with a U, 83 quadrupole couplings lay typically 10% from the measured ones, but small ones can be far off, and in four salts with nearly degenerate d orbitals Fe's Mössbauer splittings were mostly 1.6 to 3 times too large."}, "notes": ["The gradients are for atoms at rest. Vzz is the tensor's principal value of largest size. A coupling is the size of eQVzz/h, for the isotope's tabulated quadrupole moment Q (Stone, IAEA, INDC(NDS)-0833, 2021). A site's number counts its element's sites in the structure's order.", "Spin–orbit coupling is left out, which can move the gradients at and beside Tl. In our tests it moved some heavy elements' by next to nothing, and Bi's in Bi₂Se₃ by over half.", "We haven't compared a gradient at Tl with measurement, so the known error doesn't cover it.", "The gradients are those of the magnetic state, whose order, uneven filling of the orbitals or slight distortion can give a site a gradient or an asymmetry that the structure's symmetry forbids. Where it makes a site's atoms differ, the largest is given. An NQR line leaves out the hyperfine field of that order, which would split it.", "The remaining notes are on the crystal's structure and ground state.", "In our tests on oxides, the gap in r²SCAN with a U missed measured ones by 0.5 eV on average, and was about as often too wide as too narrow.", "r²SCAN+U can choose the wrong magnetic order, or give one to a crystal that really has none."], "caution": "The crystal's structure or ground state is in some doubt; see the notes after the results.", "values": {"sites": {"Tl": {"Vzz_1e21_V_per_m2": -49.3, "asymmetry": 0.0}, "Sr": {"Vzz_1e21_V_per_m2": -4.85, "asymmetry": 0.0, "isotope": "87Sr", "quadrupole_coupling_size_MHz": 35.8, "highest_NQR_line_MHz": 5.97}, "Mn": {"Vzz_1e21_V_per_m2": 3.39, "asymmetry": 0.0, "Vzz_axis": "along c", "isotope": "55Mn", "quadrupole_coupling_size_MHz": 27.1, "highest_NQR_line_MHz": 8.12}, "O1": {"Vzz_1e21_V_per_m2": -8.31, "asymmetry": 0.0, "isotope": "17O", "quadrupole_coupling_size_MHz": 5.14, "highest_NQR_line_MHz": 1.54}, "O2": {"Vzz_1e21_V_per_m2": 8.38, "asymmetry": 0.63, "isotope": "17O", "quadrupole_coupling_size_MHz": 5.19, "highest_NQR_line_MHz": 1.46}, "O3": {"Vzz_1e21_V_per_m2": 13.5, "asymmetry": 0.0, "isotope": "17O", "quadrupole_coupling_size_MHz": 8.38, "highest_NQR_line_MHz": 2.51}}}, "structure": {"cell": {"a": 3.745, "c": 8.821}, "sites": [["Tl", "1a", 0, 0, 0], ["Sr", "2h", 0.5, 0.5, 0.2844], ["Mn", "1b", 0, 0, 0.5], ["O", "1c", 0.5, 0.5, 0], ["O", "2e", 0, 0.5, 0.5], ["O", "2g", 0, 0, 0.2378]], "relaxed_in": "r²SCAN+U (U = 1.7 eV on Mn)", "starting_structure": "a calculated one, made by putting other elements into a structure from the Materials Project or the Crystallography Open Database and relaxing it with the learned potential PET-OMat"}, "ground_state": {"method": "r²SCAN+U", "program": "dft", "energy_above_hull_meV_per_atom": 41, "magnetic_order": "antiferromagnetic"}, "notes_on_the_results": {"notes": ["By Löwdin's projections, Mn's d orbitals hold 5.07 electrons, and dxy + dx²−y² − (dxz + dyz)/2 − dz² is −0.35, with z along the axis of Vzz. These counts move charge from anions to cations, so they compare only between sites with like neighbours, and to about 0.03 electron. A positive imbalance makes Vzz more positive, but uneven p orbitals, which aren't counted, often outweigh it.", "The remaining notes are on the crystal's structure and ground state.", "The electrons with a U may settle in several states, and this is the lowest that a search found in this cell."]}, "run_times": {"this_property": ["r²SCAN+U single point with electric field gradients (18 atoms, 147 k-points, spin-polarised): 24 s on 4 vCPUs (Intel Xeon).", "r²SCAN+U single point (18 atoms, 147 k-points, spin-polarised): 29 s on 4 vCPUs (Intel Xeon).", "Together these used 3.5 vCPU-minutes."]}}